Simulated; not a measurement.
{"material": "amorphous Hf₉₀Al₁₀ oxynitride with 14% N", "nominal_atomic_percent": {"Al": 3.54, "Hf": 31.89, "N": 9.04, "O": 55.53}, "how_its_cells_were_made": "The learned potential PET-MAD-S 1.6 cooled 6 melts of about 99 atoms (starting temperature 4400 to 4500 K) at 97 to 99 K/ps, with its pressure corrected to DFT's, to 45% of their starting temperature, and then to 300 K in a few ps. VASP, in r²SCAN+rVV10 without spin, then relaxed each glass's atoms and volume at 0 K. Springs kept the hot anions from pairing. So fast a quench leaves more disorder than a real glass has, and the composition may really crystallise or unmix.", "cell": "Number 6 of 6. One cell's values scatter about the glass's.", "atoms_in_the_cell": {"Al": 4, "Hf": 30, "N": 8, "O": 54}, "structure": {"method": "A learned potential's quench, last relaxed in r²SCAN+rVV10 by our DFT code.", "cubic_cell_side_angstrom": 10.588, "positions_angstrom": {"Al": [[5.13, 1.86, 6.84], [2.6, 0.27, 3.82], [0.83, 8.23, 2.82], [0.72, 7.5, 10.32]], "Hf": [[5.14, 6.05, 4.32], [1.57, 5.96, 6.67], [2.02, 0.95, 8.68], [10.43, 8.61, 7.31], [5.16, 6.51, 0.66], [9.59, 5.48, 9.66], [8.13, 8.08, 2.14], [3.21, 8.49, 5.52], [1.86, 4.44, 9.49], [4.76, 6.56, 7.66], [10.34, 10.36, 1.04], [4.96, 9.55, 8.68], [9.79, 3.17, 7.26], [4.73, 2.96, 3.45], [8.04, 0.16, 6.59], [8.11, 5.79, 6.78], [5.77, 10.01, 4.21], [10.14, 5.21, 4.36], [10.13, 0.25, 4.18], [6.98, 1.45, 9.13], [7.13, 0.62, 1.5], [2.27, 5.49, 1.91], [7.5, 5.01, 2.26], [10.0, 3.0, 1.14], [2.27, 2.53, 5.71], [4.93, 3.59, 10.25], [7.88, 2.71, 4.47], [2.42, 1.9, 1.37], [7.87, 8.41, 9.55], [3.22, 9.12, 0.89]], "N": [[6.1, 0.36, 7.67], [1.23, 8.78, 0.92], [9.86, 9.18, 2.84], [3.89, 8.42, 7.4], [6.45, 4.13, 3.82], [0.98, 5.76, 0.19], [1.18, 4.34, 5.37], [8.77, 4.19, 5.67]], "O": [[8.72, 4.52, 0.64], [0.46, 1.13, 2.41], [9.82, 6.55, 5.87], [5.6, 2.82, 8.42], [9.67, 9.66, 5.74], [3.48, 5.05, 0.26], [8.39, 1.04, 3.24], [2.98, 5.33, 8.02], [8.51, 9.56, 0.69], [6.01, 4.66, 1.0], [3.4, 10.4, 9.81], [5.79, 1.23, 3.01], [6.28, 7.94, 8.39], [3.54, 6.38, 5.71], [2.91, 2.7, 9.88], [9.21, 3.73, 3.02], [3.26, 0.12, 2.09], [3.42, 1.36, 7.26], [8.76, 9.65, 8.2], [1.35, 3.59, 1.74], [7.12, 7.2, 0.49], [9.32, 1.62, 5.62], [1.35, 7.88, 6.04], [6.63, 9.41, 2.46], [0.92, 10.09, 8.01], [3.47, 7.22, 1.77], [8.83, 7.03, 8.25], [6.22, 6.63, 2.67], [5.35, 5.56, 9.33], [4.87, 8.12, 4.33], [2.82, 2.09, 3.59], [6.33, 2.14, 0.34], [0.96, 6.48, 3.14], [6.54, 10.26, 10.17], [4.28, 2.98, 5.56], [8.4, 4.47, 8.26], [0.34, 4.94, 8.01], [8.89, 1.42, 0.61], [6.58, 1.64, 5.6], [10.55, 3.47, 9.85], [4.61, 8.22, 10.32], [7.12, 9.45, 5.41], [1.06, 1.03, 10.58], [4.15, 2.83, 1.49], [1.98, 9.16, 3.76], [1.33, 0.83, 5.02], [9.53, 7.41, 0.0], [1.1, 2.41, 7.48], [8.61, 1.75, 8.05], [8.78, 6.4, 3.09], [6.16, 6.03, 6.19], [3.93, 10.44, 4.95], [0.91, 7.41, 8.58], [3.81, 4.9, 3.28]]}}, "density": {"method": "The volume that VASP's r²SCAN+rVV10 gave after the learned potential's quench.", "known_error": "It was 4% from the measured density (root mean square) in 45 oxide glasses and dense films.", "g_per_cm3": 9.01}, "thermal_conductivity": {"method": "Calculated by the harmonic theory of Allen and Feldman, in r²SCAN+rVV10 without spin, by our plane-wave PAW DFT code. That relaxed the cell's atoms again at its volume, to 0.003 eV/Å, and found its force constants by perturbation theory, at 500 eV and Γ. They were interpolated to 4×4×4 wavevectors, with the long-ranged forces of the Born charges. A mode's diffusivity sums its couplings to the others by the heat flux, and we gave that sum's delta function a Gaussian's standard deviation of 1.2 meV, which is four spacings of the lower half of the modes. The modes have Bose–Einstein statistics, and the structure is frozen at every temperature. Anharmonicity, the long free paths of sound waves, any electrons' heat and a film's interfaces are left out.", "known_error": "It usually reads low, and it failed its check on films. For about 55 bulk oxide glasses at room temperature, it gave a median 0.8 of the measured value, and 0.65 to 1.1 for eight in ten. About a quarter of those were measured as diffusivities, which we multiplied by our own heat capacities. For 19 oxide and nitride films the median was 0.8 too, but that range was 0.5 to 1.6, and it predicted the changes between one laboratory's films no better than assuming none. In–Zn and In–Ga–Zn oxides read 0.45 to 0.75, and no oxide of Hf or Zr could be checked. Other temperatures are nearly unchecked, and the cold values can be much lower still, as Si₃N₄'s was at 100 K.", "cautions": ["Some of these results are doubtful; see the notes after them."], "at_300_k_w_per_m_k": 0.804, "along_x_y_and_z_at_300_k_w_per_m_k": [0.821, 0.812, 0.78], "by_temperature_w_per_m_k": {"100 K": 0.389, "150 K": 0.536, "200 K": 0.653, "250 K": 0.74, "300 K": 0.804, "400 K": 0.886, "500 K": 0.932, "600 K": 0.959}, "notes_on_the_results": {"cautions": ["In this cell, some interpolated modes away from Γ are imaginary, and are left out."]}}, "dielectric_response": {"method": "Perturbation theory in r²SCAN+rVV10 by our DFT code, on a shifted 2×2×2 mesh, with the ions' part from the harmonic modes at Γ. One soft mode can dominate that part in a cell.", "known_error": "These weren't themselves checked against measurements. In 356 oxide cells both constants were a median 2% above those of a method in VASP, whose static constant erred by about 25% against measured oxides. That one was 1.6 to 1.8 times too high for five of nine films with much La or Zr, and only 0.4 to 0.6 of the four highest measured constants, those of Nb₂O₅, SrTa₂O₆, LaLuO₃ and a bismuth borate.", "electronic_dielectric_constant": 4.55, "static_dielectric_constant": 19.9, "mean_born_charges_e": {"Al": 2.87, "Hf": 4.89, "N": -2.96, "O": -2.49}}, "run_times": ["r²SCAN+rVV10 relaxation, perturbation theory with a field and Allen–Feldman sums in our DFT code (96 atoms): 786 s on 16 vCPUs (AMD EPYC)."]}